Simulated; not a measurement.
{"formula": "MoNiRu", "space_group": "P2_1/m", "property": "Mössbauer parameters", "of": {"nucleus": "99Ru"}, "method": {"name": "r²SCAN", "program": "dft", "known_error": "In our tests its isomer shifts missed 11 measured ones by 0.06 mm/s on average, of a range of 1.9."}, "notes": ["The parameters are for atoms at rest. Velocities are for the γ ray of 89.4 keV. The coupling is eQVzz, for the excited level's tabulated quadrupole moment Q of +231 mb (Stone, IAEA, INDC(NDS)-0833, 2021).", "The isomer shift is against Ru metal, from the density at the nucleus by a straight line that is fitted to the measured shifts of 11 sites. Four of those are complex ions, which we calculated in salts of our own choice. We haven't compared this nucleus's calculated couplings with measured ones."], "structure": {"cell": {"a": 4.604, "b": 4.241, "c": 4.634, "beta": 119.1}, "sites": [["Mo", "2e", 0.177, 0.25, 0.182], ["Ni", "2e", 0.4926, 0.25, 0.8471], ["Ru", "2e", 0.8189, 0.25, 0.4887]], "relaxed_in": "r²SCAN", "starting_structure": "a calculated one from the Alexandria database"}, "values": {"sites": {"Ru": {"isomer_shift_mm_per_s": 0.07, "quadrupole_coupling_mm_per_s": -0.2, "Vzz_1e21_V_per_m2": -2.6, "asymmetry": 0.57, "Vzz_axis": "at 76° to its shortest bond (to Mo)"}}}, "ground_state": {"method": "r²SCAN", "program": "dft", "energy_above_hull_meV_per_atom": 22, "magnetic_order": "none"}, "notes_on_the_results": {"notes": ["By Löwdin's projections, Ru's d orbitals hold 7.29 electrons, and dxy + dx²−y² − (dxz + dyz)/2 − dz² is −0.09, with z along the axis of Vzz. These counts move charge from anions to cations, so they compare only between sites with like neighbours, and to about 0.03 electron. A positive imbalance makes Vzz more positive, but uneven p orbitals, which aren't counted, often outweigh it."]}, "run_times": {"this_property": ["r²SCAN single point with electric field gradients, 2 runs (6 atoms): 18 s (2,304 k-points) and 61 s (5,472 k-points) on 16 vCPUs.", "r²SCAN single point (6 atoms, 1,152 k-points): 43 s on 4 vCPUs (AMD EPYC).", "Together these used 24 vCPU-minutes."]}}